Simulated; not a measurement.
{"formula": "MnH10C8O12", "space_group": "P-1", "property": "band gap", "method": {"name": "HSE06, without phonons or spin–orbit coupling", "program": "dft", "known_error": "In our tests on eight chalcogenides of divalent manganese, HSE06 missed the measured gap by 0.3 eV on average, and was about 1 eV too narrow in the one oxide."}, "notes": ["The least direct gap is taken within one spin.", "Excitations within a partly filled d shell can absorb light far below this gap.", "Coordinates of k are in the reciprocal axes of the conventional cell.", "The remaining notes are on the crystal's structure and ground state.", "r²SCAN+U+rVV10 can choose the wrong magnetic order, or give one to a crystal that really has none."], "caution": "The crystal's structure or ground state is in some doubt; see the notes after the results.", "values": {"band_gap_eV": 3.86, "gap_type": "between opposite spins", "valence_top_at": "zone-boundary point k = (0, 0.5, 0.5)", "conduction_bottom_at": "zone-boundary point k = (0.5, 0, 0.5)", "least_direct_gap_eV": 3.95, "least_direct_gap_at": "zone-boundary point k = (0.5, 0, 0)", "sizes_of_the_largest_moments_within_atomic_spheres_μB": {"Mn": 4.28}}, "structure": {"cell": {"a": 5.072, "b": 7.317, "c": 8.834, "alpha": 65.34, "beta": 76.58, "gamma": 75.24}, "sites": [["Mn", "1a", 0, 0, 0], ["H", "1b", 0, 0, 0.5], ["H", "1g", 0, 0.5, 0.5], ["H", "2i", 0.088, 0.3886, 0.8602], ["H", "2i", 0.1834, 0.2996, 0.0369], ["H", "2i", 0.2402, 0.823, 0.2842], ["H", "2i", 0.4692, 0.7747, 0.1441], ["C", "2i", 0.3285, 0.3148, 0.2833], ["C", "2i", 0.3692, 0.3325, 0.4359], ["C", "2i", 0.3654, 0.7984, 0.5661], ["C", "2i", 0.4, 0.822, 0.7159], ["O", "2i", 0.1421, 0.3764, 0.1953], ["O", "2i", 0.1934, 0.2664, 0.9373], ["O", "2i", 0.1828, 0.8744, 0.4678], ["O", "2i", 0.2276, 0.4157, 0.5356], ["O", "2i", 0.2698, 0.9246, 0.7995], ["O", "2i", 0.2689, 0.7992, 0.1801]], "relaxed_in": "r²SCAN+U+rVV10 (U = 1.7 eV on Mn)", "starting_structure": "a measured one from the Crystallography Open Database"}, "ground_state": {"method": "r²SCAN+U+rVV10", "program": "dft", "energy_above_hull_meV_per_atom": 197, "band_gap_eV": 2.73, "magnetic_order": "ferromagnetic", "kind_of_order_is_decided_in_this_method": false}, "notes_on_the_results": {"notes": ["The valence top is in the majority spin, and the conduction bottom in the other.", "The remaining notes are on the crystal's structure and ground state.", "Its volume ends 6% smaller than in the measured structure from which it began. The calculation leaves out thermal and zero-point expansion.", "The magnetic order is undecided, since the lowest states are too close to rank with confidence.", "The gap depends on the order: in r²SCAN+U+rVV10 and on the same k-points, another state, with opposed spins and no net moment, has a gap that is 0.07 eV wider."]}, "run_times": {"this_property": ["HSE06 single point with band energies (31 atoms, 24 k-points, bands at 5 k-points, spin-polarised): 53 s on 16 vCPUs (AMD EPYC)."]}}